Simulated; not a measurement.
{"formula": "Cu2SiS3", "space_group": "Cc", "property": "point defect", "of": {"defect": "S vacancy", "site": ["S", "4a", 0.3716, 0.4158, 0.1168]}, "method": {"name": "HSE06 supercell at one k-point, with the atoms held where r²SCAN left them after a search in PBEsol, and corrected for its size", "program": "VASP 6.6.1, with our DFT code for the band gap and the permittivities, and pydefect 0.10.1 for the correction", "known_error": "Seven anion vacancies' levels were 0.5 eV from measured ones on average."}, "notes": ["Only the nearest neighbours are listed, so longer bonds may be left out.", "The remaining notes are on the crystal's structure and ground state.", "r²SCAN puts Cu's and Ag's filled d levels too high, so such a compound's gap is typically 0.6 to 1.1 eV too narrow, and can close."], "caution": "Some of these results are doubtful; see the notes after them.", "structure": {"cell": {"a": 6.308, "b": 11.103, "c": 6.288, "beta": 108.32}, "sites": [["Cu", "4a", 0, 0.0875, 0], ["Cu", "4a", 0, 0.2549, 0.4969], ["Si", "4a", 0.0215, 0.4152, 0.0197], ["S", "4a", 0.3716, 0.4158, 0.1168], ["S", "4a", 0.3821, 0.2387, 0.6171], ["S", "4a", 0.387, 0.0758, 0.1442]], "relaxed_in": "r²SCAN", "starting_structure": "a calculated one from the Materials Project"}, "values": {"host_band_gap_eV": 2.46, "stable_charges": [0, -1, -2], "further_charges_may_be_stable": true, "transition_levels": [{"charges": "0/-1", "above_valence_band_eV": 1.78, "below_conduction_band_eV": 0.67}, {"charges": "-1/-2", "above_valence_band_eV": 1.95, "below_conduction_band_eV": 0.51}]}, "ground_state": {"method": "r²SCAN", "program": "our DFT code", "energy_above_hull_meV_per_atom": 6, "magnetic_order": "none"}, "notes_on_the_results": {"notes": ["Charges from +2 to −4 were calculated, in a supercell of 48 atoms whose images lie 9.6 Å apart. There, at one mean-value k-point, away from Γ, VASP relaxed 20 defect structures with PBEsol, and then, with r²SCAN, the best at each charge that the defect held. A relaxation stops, often at its first step in the second functional, once it is predicted to gain under 4 meV more in the first or 8 meV in the second, and that gain is counted. One that runs out of steps may have up to 50 meV left. The size correction (after Kumagai and Oba) uses a static permittivity of 9.0 to 10.7 by axis. Of three sites it is on the one that is lowest at a charge of +2, by 0.06 and 0.32 eV in PBEsol. Its other charges were started only there, and on another site its levels may differ.", "VASP then ran HSE06 on four of the defect's structures and on the perfect cell, with the atoms held. Those are the states that were stable in r²SCAN or might become so, and the hybrid hasn't tested any other charge. The valence-band top is the perfect cell's highest level, moved by r²SCAN's step from its k-point to the true top, and the gap of 2.5 eV is HSE06's by our DFT code.", "As the Fermi level rises through the gap, the defect's charge goes from 0 to −1, then −2. (0/−1) lies 1.78 eV above the valence-band top and 0.67 eV below the conduction-band bottom. (−1/−2) lies 1.95 eV above the valence-band top and 0.51 eV below the conduction-band bottom. No positive state was found to be stable in the gap.", "Counting from the valence-band top, the study from r²SCAN's energies, in the same gap, has (0/−1) at 1.77 eV; (−1/−2) at 1.97 eV.", "At a charge of 0, its nearest Si (at first 2.10 Å away) moves about 0.45 Å inwards, and its 3 nearest Cu (at first 2.28 Å away) move about 0.75 Å inwards. At a charge of −1, with one unpaired electron and 63% of the atoms' spin on one Si, two Cu and one S, its nearest Si (at first 2.10 Å away) moves about 0.6 Å inwards, and its 3 nearest Cu (at first 2.28 Å away) move about 0.7 Å inwards. At a charge of −2, one Si atom nearby moves 1.2 Å towards the site, and then has 3 Cu at 2.24 to 2.32 Å and 2 S at 2.26 to 2.68 Å.", "The study in r²SCAN has these doubts, which the hybrid hasn't tested. With the Fermi level at the conduction-band bottom, Si on S's site and a distant vacancy of Si together cost 1.4 eV less, so there this vacancy may turn into such a pair.", "The charge −1 is stable by only 0.08 eV, which is within this method's error, so it may not be stable at all. HSE06 often makes so wide a gap too narrow, by a few tenths of an eV or, in the widest, by over 2 eV, so levels may lie further from one edge or both than is given, and one just inside the true gap may be missed."]}, "run_times": {"this_property": ["Our DFT code, r²SCAN single point (12 atoms, 45 k-points): 6 s on 4 vCPUs (AMD EPYC 9R45).", "Our DFT code, HSE06 single point with band energies (12 atoms, 45 k-points, bands at 4 k-points): 86 s on 16 vCPUs (AMD EPYC).", "Our DFT code, r²SCAN single point with band energies (12 atoms, 108 k-points, bands at 4 k-points): 20 s on 4 vCPUs (AMD EPYC).", "Our DFT code, r²SCAN DFPT Γ-point phonons, permittivity and Born charges with their ground state (12 atoms, 80 k-points, further k-points of its own for the field's response): 86 s on 16 vCPUs (AMD EPYC).", "pydefect, finite-size charge corrections, 24 runs: 2 to 3 s each on 4 vCPUs (AMD EPYC), summing to 58 s.", "Its runs, timed or not, include those on the perfect crystal, and the semilocal search for the defect's structures."]}}